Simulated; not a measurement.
{"film": "amorphous In–Zn oxide (In:Zn = 2:1)", "defect": "one H in an oxygen vacancy", "method": "Plane-wave PAW DFT in VASP 6.6.1, with the potentials In_d, Ga_d_GW, Zn, O and H, at 450 eV, in a periodic amorphous cell of about 72 metal atoms, made self-consistent at the one k-point (¼, ¼, ¼). Each run begins with a rough one in PBEsol, which in a charged cell gives a BRMIX warning, as it starts from neutral atoms. Every run is a single point at a structure that r²SCAN relaxed in our DFT code, in a cell that a learned potential had quenched. A defect's structure is a minimum from a search about one site. It needn't be the lowest there, nor its charge the stable one. The cell has one defect for about 100 O, and a uniform background cancels any charge. Its O are matched to the perfect film's by the least movement, which also names any vacant site, and a distance from the defect is from the nearest of that site and its H. r²SCAN and LAK are meta-GGAs, and HSE06 is a screened hybrid. A quadrupole coupling, as NMR sees it, is C_Q = eQV_zz/h, where V_zz is the largest principal value in size of the electric field gradient at the nucleus, with the atoms at rest and no spin. η is that tensor's asymmetry, from 0 to 1, and near 1 the sign of C_Q means little. Q is 2.85783 for ²H, −25.58 for ¹⁷O, 772 for ¹¹⁵In, 107 for ⁷¹Ga and 122 for ⁶⁷Zn, in mb (Pyykkö, Mol. Phys. 116, 1328, 2018), the last good to 8%. The cores are frozen, so their polarisation is left out. The atoms described are any H, any hydroxyl's O, the nearest metal to any H on metal and, where electrons are trapped, the nearby metal or pair of metals whose spheres gain most s electrons in r²SCAN. Beside an H, those must also match the metals that hold the electrons in our DFT code. If that leaves no O or no metal, the most changed one is added, which is that within 4 Å whose 1s level the defect moves most, up or down. In, Ga and Zn count as bonded to O within 2.65, 2.35 and 2.5 Å, and to H within 2.45, 2.2 and 2.25, and H to O within 1.3.", "film's_making": "The film is modelled by 8 cubic, periodic and stoichiometric cells of 168 atoms, with no surface and no hydrogen of their own. A learned potential cooled each from a melt, at 30 K/ps from 1,900 to 700 K, at no pressure. Most compositions were cooled more slowly, but those like this one then tend to crystallise. r²SCAN relaxed the cells to zero pressure, though a cube keeps a shear stress of about 1 GPa, and aged them: it put a vacancy (neutral, and +2) or a proton at each O, or a hydride beside each metal atom, relaxed, undid that and relaxed again, and kept any form that was over 0.04 eV lower with no O–O or metal–metal bond. A wider search can still find lower ones. A sputtered or ALD film isn't made so, and its structure may differ.", "known_errors": "Against PySCF's r²SCAN with all electrons in 11 small molecules, the gradients at In, Ga and Zn were on average 10 to 12% too small with the usual potentials, and 2 to 4% with semicore ones, which free the next s and p shells. With either they were about 4% too small at O, and 3% too large at H. In four cells of amorphous InGaZnO₄, semicore potentials raised In's by 10%, Ga's by 9% and Zn's by 4%. No value here is corrected for that. In five defects' cells with the usual potentials, a cutoff of 600 eV or four k-points moved an element's in r²SCAN by under 1% on average. No larger cell was tried, and no second code has repeated a film.", "lab_check": "Against seven measured couplings of Zn, Ga and O in crystalline oxides and hydroxides, r²SCAN's median miss was 20%, which misses our bar of 15%, LAK's 20% and HSE06's 18%. r²SCAN's were 20 to 26% too small at three Ga, 43% at the one Zn, and up to 17% too large at three O. With semicore potentials, which we tried afterwards, its median miss was 18%. We found none at In or H, or in a film.", "series": "Quadrupole couplings: single H atoms in oxygen vacancies in amorphous In–Zn oxide (In:Zn = 2:1)", "cell": {"name": "cell 1, site 95", "atoms_with_no_defect": "In48 Zn24 O96", "side_Å": 13.05, "film's_density_g/cm³": 6.48}, "charge": "−1", "hydrogen_is": "H on metal", "metals_about_the_vacant_site_in_the_perfect_film": "In3", "atoms_within_4_Å_of_the_defect_or_described_below,_by_their_numbers_in_this_cell,_xyz_in_Å": "the vacant site: -1.00 1.24 -2.65; H 167: 0.00 0.00 0.00; In 25: -0.70 1.42 -1.17; In 18: 0.08 -1.80 -0.42; In 23: -2.63 2.02 -3.70; In 6: -0.77 -0.80 -3.81; Zn 53: 0.39 2.27 -4.30; O 163: 1.51 1.64 -0.95; O 106: -1.03 0.09 2.34; O 109: -1.99 0.45 -4.89; O 97: -2.71 0.77 0.05; In 41: 2.85 0.20 -0.27; O 94: -0.99 3.58 -4.34; O 79: -1.90 -2.17 -0.34; O 91: 0.19 -2.43 1.67; O 77: 2.23 -1.93 -0.27; O 122: 0.73 0.48 -4.94; O 147: -0.83 3.49 -0.69; In 3: 0.87 -0.60 2.81; In 24: -2.51 -1.03 1.30; O 73: 0.36 -1.87 -2.48; O 145: 2.50 0.73 1.84; O 155: -2.96 -1.28 -2.82; O 148: -4.34 1.36 -2.61; O 85: -3.27 3.83 -2.83; In 16: -1.48 4.77 -2.36; O 139: 2.21 2.60 -3.64; In 26: -4.09 -0.23 -1.26; O 158: 0.10 3.08 2.51", "about_this_form": ["A wider search in r²SCAN has since found a lower form at this site and charge.", "In r²SCAN this form's highest filled level lies over the conduction edge or within 0.3 eV of it, so in a larger cell the band may take its electrons.", "Its H is bonded as at charge +1, and metals nearby trap the two further electrons. Except in Ga-rich films with no In, such forms nearly always lie over their site's form at +1 in HSE06, even with the Fermi level at the conduction edge.", "The film doesn't go back once this defect is undone, so its changes include a lasting rearrangement."], "nuclei": [{"nucleus": "²H of atom 167", "is": "an H on metal", "neighbours_(and_how_many_O_each_metal_has)": "In at 1.85 Å (4 O), In at 1.97 Å (3 O); nearest O at 2.43 and 2.56 Å", "C_Q_MHz": {"r²SCAN": 0.053, "LAK": 0.054, "HSE06": 0.054}, "η": {"r²SCAN": 0.31, "LAK": 0.3, "HSE06": 0.33}}, {"nucleus": "¹⁷O of atom 163", "is": "the most changed O within 4 Å", "neighbours_(and_how_many_O_each_metal_has)": "In at 2.08 Å (6 O), In at 2.10 Å (5 O), In at 2.23 Å (3 O)", "from_the_defect_Å": 2.43, "in_the_perfect_film": "In at 2.05 Å (4 O), In at 2.11 Å (6 O), In at 2.13 Å (5 O)", "moved_from_there_Å": 1.68, "in_the_perfect_film_in_r²SCAN": {"C_Q_MHz": 5.53, "η": 0.65}, "C_Q_MHz": {"r²SCAN": 5.22, "LAK": 4.79, "HSE06": 5.57}, "η": {"r²SCAN": 0.29, "LAK": 0.28, "HSE06": 0.28}}, {"nucleus": "¹¹⁵In of atom 18", "is": "the nearest metal to an H on metal", "neighbours": "O at 2.02, 2.08, 2.16 and 2.18 Å; H at 1.85 Å; nearest metal In at 3.17 Å", "from_the_defect_Å": 1.85, "in_the_perfect_film": "O at 2.04, 2.09, 2.13, 2.16 and 2.18 Å; nearest metal In at 3.12 Å", "moved_from_there_Å": 0.16, "in_the_perfect_film_in_r²SCAN": {"C_Q_MHz": 275, "η": 0.54}, "C_Q_MHz": {"r²SCAN": 221, "LAK": 216, "HSE06": 236}, "η": {"r²SCAN": 0.7, "LAK": 0.71, "HSE06": 0.69}}, {"nucleus": "¹¹⁵In of atom 25", "is": "a metal with a share of the trapped electrons", "neighbours": "O at 2.14, 2.23 and 2.45 Å; H at 1.97 Å; nearest metal In at 3.24 Å", "from_the_defect_Å": 1.52, "in_the_perfect_film": "O at 2.05, 2.06, 2.09 and 2.12 Å; nearest metal In at 3.38 Å", "moved_from_there_Å": 0.65, "s_electrons_gained_in_r²SCAN": 0.14, "in_the_perfect_film_in_r²SCAN": {"C_Q_MHz": 191, "η": 0.76}, "C_Q_MHz": {"r²SCAN": 183, "LAK": 189, "HSE06": 191}, "η": {"r²SCAN": 0.49, "LAK": 0.64, "HSE06": 0.55}}], "other_atoms_within_4_Å": {"columns": "the atom (and its neighbours), its distance from the defect in Å, C_Q in MHz in the perfect film in r²SCAN, the same here in r²SCAN, LAK and HSE06, and η here in r²SCAN", "rows": ["In 23 (5 O, was 6 O) 2.10 -193 -275 -270 -287 0.80", "In 6 (5 O, was 6 O) 2.36 -327 -373 -371 -396 0.33", "Zn 53 (3 O, was 4 O) 2.39 19.8 46.1 46.5 46.5 0.45", "O 106 (In3) 2.56 3.38 5.58 5.19 5.86 0.39", "O 109 (In3) 2.58 3.75 4.63 4.20 4.90 0.20", "O 97 (In4) 2.82 2.88 1.88 1.82 1.87 0.30", "In 41 (6 O) 2.87 191 -147 -146 -158 0.68", "O 94 (In3Zn) 2.89 3.32 2.86 2.69 2.97 0.36", "O 79 (In3) 2.91 4.59 5.41 4.99 5.70 0.54", "O 91 (In4) 2.95 -1.94 -2.07 -1.97 -2.18 0.48", "O 77 (In4) 2.96 -1.83 1.06 1.06 1.13 0.73", "O 122 (In3Zn, was In2Zn) 2.97 -1.99 -1.52 -1.50 -1.55 0.55", "O 147 (In3Zn) 2.99 3.14 2.24 2.10 2.34 0.24", "In 3 (6 O) 3.00 -182 -206 -205 -218 0.71", "In 24 (6 O) 3.01 -121 131 129 137 0.65", "O 73 (In3) 3.13 -4.19 -4.89 -4.58 -5.17 0.71", "O 145 (In4) 3.19 -1.83 -1.70 -1.57 -1.84 0.55", "O 155 (In3Zn) 3.20 -2.92 -3.40 -3.25 -3.56 0.40", "O 148 (In3) 3.34 4.06 3.85 3.55 4.12 0.55", "O 85 (In4) 3.45 -1.65 -1.69 -1.59 -1.78 0.69", "In 16 (5 O) 3.58 378 318 314 336 0.77", "O 139 (In3Zn) 3.62 2.71 2.88 2.72 3.04 0.66", "In 26 (6 O) 3.69 201 198 196 206 0.60", "O 158 (In2Zn) 3.98 -3.47 -3.73 -3.55 -3.94 0.61"]}, "run_times": ["r²SCAN ground state, with core levels and field gradients, in VASP, 2 runs (168 atoms): 604 to 677 s each on 16 vCPUs (AMD EPYC).", "LAK ground state, with core levels and field gradients, in VASP (168 atoms): 773 s on 16 vCPUs (Intel Xeon).", "HSE06 ground state, with core levels and field gradients, in VASP (168 atoms): 2,899 s on 16 vCPUs (AMD EPYC)."]}